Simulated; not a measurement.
{"formula": "PbTeO3", "space_group": "P4_1", "property": "large polarons", "method": {"name": "r²SCAN, by Fröhlich's model and Feynman's solution of it, from the band masses, the Born charges and the vibrations at Γ", "program": "dft", "known_error": "In our tests on six simple semiconductors and halides, the electrons' coupling lay within 20% of the value that follows from measurements in five (listed by Devreese, arXiv:cond-mat/0004497) and was half of it in CuCl (whose measured phonon we took from memory), and holes, edges of d or f bands and compounds of Pb, Bi or Po weren't tested."}, "notes": ["Spin–orbit coupling is left out. Where an edge is made of the levels of Pb or Te, other than s levels, it can change that carrier's mass severalfold, and the other values change with the mass.", "Masses are in electron masses, at the polar phonons' energy from each band edge, and α is the Fröhlich coupling. The model leaves out short-range forces, which can trap a carrier whatever its α.", "Here k is in the reciprocal vectors of the cell that is given.", "The remaining notes are on the crystal's structure and ground state.", "The gap in r²SCAN is typically 20 to 30% too narrow, by our tests.", "With spin–orbit coupling a gap in r²SCAN is usually too narrow, so it needn't be nearer the real one than the gap without."], "values": {"electron_frohlich_coupling": 2.95, "electron_polaron_binding_meV": 106, "electron_polaron_mass_m_e": 1.5, "hole_frohlich_coupling": 4.95, "hole_polaron_binding_meV": 183, "hole_polaron_mass_m_e": null, "mean_longitudinal_polar_phonon_meV": 34}, "structure": {"cell": {"a": 5.363, "c": 11.998}, "sites": [["Pb", "4a", 0.2442, 0.2441, 0], ["Te", "4a", 0.2497, 0.2562, 0.4913], ["O", "4a", 0.018, 0.6143, 0.3387], ["O", "4a", 0.0634, 0.8801, 0.9521], ["O", "4a", 0.1215, 0.4773, 0.5976]], "relaxed_in": "r²SCAN", "starting_structure": "a calculated one from the Materials Project"}, "ground_state": {"method": "r²SCAN", "program": "dft", "energy_above_hull_meV_per_atom": 0, "magnetic_order": "none"}, "notes_on_the_results": {"notes": ["ε∞ is 4.94 and ε₀ is 23.8, and 1/ε∞ − 1/ε₀, as a mean over directions, is 0.160. The longitudinal polar modes that screen most lie between 11 and 94 meV. One mean stands for them only roughly.", "Electrons, at M: the conductivity mass is 0.78, and α uses ⟨√m⟩² = 0.73. Summed over the polar modes, α is 2.95, and with a mean phonon of 34 meV the length √(ħ/2mω) is 12.3 Å. The polaron is bound by 106 meV, and its mass is 1.5.", "Holes, at a point near k = (0.36, 0.06, 0): the conductivity mass is 1.9, and α uses ⟨√m⟩² = 2.1. Summed over the polar modes, α is 4.95, and with a mean phonon of 34 meV the length √(ħ/2mω) is 7.4 Å. The polaron is bound by 183 meV, and its mass is 9.2. With the band's anisotropy, the coupling adds to the polaron's mass, to first order, as α = 5.99 would in a round band. By direction and band, the masses run from about 0.86 to 4.3 or more, so one mass stands for them only roughly. The polaron's mass counts as no value, since at so strong a coupling it rises steeply with any error in α, and the carrier may trap itself.", "Each band within 0.12 eV of an edge is calculated out to 0.4 Å⁻¹ from it, and interpolated smoothly between the calculated directions. The conductivity mass is from the carriers' mean squared speed in those bands, by Boltzmann's weights. Their kT is set to two fifths of the phonons' energy, so that a parabolic band's current would be carried at that energy.", "For the coupling and the range of masses, a band is taken as a parabola in each direction, which understates α and the polaron's mass where it flattens further out. Where it doesn't reach the phonons' energy, the parabola is fitted where it comes nearest to that, and is rough. In the coupling, a split-off band counts by its Boltzmann factor at 300 K, or is left out if it's over 0.04 eV away and flat in some direction. A polaron's mass is the conductivity mass times the factor that Feynman's whole solution gives for the ellipsoid that best fits its band."]}, "run_times": {"this_property": ["r²SCAN DFPT Γ-point phonons, permittivity and Born charges with their ground state (20 atoms, 36 k-points, further k-points of its own for the field's response): 4.5 min on 4 vCPUs (Intel Xeon Platinum 8375C).", "r²SCAN single point with band energies, 2 runs (20 atoms, 36 k-points): 17 s (bands at 49 k-points) and 30 s (bands at 197 k-points) on 16 vCPUs (AMD EPYC).", "r²SCAN single point with band energies, 3 runs (20 atoms, 36 k-points): from 12 s (bands at 1 k-point) to 20 s (bands at 10 k-points) on 4 vCPUs (AMD EPYC), summing to 47 s.", "Together these used 34 vCPU-minutes."]}}